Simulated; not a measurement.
{"formula": "C18H13N3O3", "space_group": "P-1", "property": "Bader charges", "method": {"name": "r²SCAN+rVV10, with Bader's analysis of the density", "program": "our DFT code", "known_error": "In our tests on over 100 crystals, our DFT code's and VASP's mean charges of an element differed by 0.01 e in the median, and by about 0.3 e at most, in perchlorates, where our DFT code's match a calculation with all the electrons."}, "notes": ["Sites are numbered by element in the order of the structure's list, and are given only where an element's atoms differ by 0.05 e or more.", "A Bader charge is not an oxidation state: in a salt it's usually smaller, and in an alloy it also counts how the atoms share the space.", "Our own script averages the atoms' charges, and gives any maximum of the density on a bond between two like atoms of a non-metal or metalloid to those atoms."], "caution": "The crystal's structure or ground state is in some doubt; see the notes after the results.", "values": {"mean_charges_e": {"C": 0.11, "H": 0.12, "O": -0.74, "N": -0.44}, "charges_of_unlike_sites_e": {"C1": -0.02, "C2": 0.61, "C3": -0.04, "C4": 0.01, "C5": 0.0, "C6": -0.01, "C7": -0.03, "C8": 0.63, "C9": -0.03, "C10": -0.03, "C11": 0.67, "C12": -0.03, "C13": -0.03, "C14": 0.0, "C15": 0.01, "C16": 0.01, "C17": 0.23, "C18": 0.01, "H1": 0.07, "H2": 0.63, "H3": 0.06, "H4": 0.09, "H5": 0.09, "H6": 0.03, "H7": 0.09, "H8": 0.04, "H9": 0.09, "H10": 0.06, "H11": 0.11, "H12": 0.12, "H13": 0.11, "O1": -1.21, "O2": -0.49, "O3": -0.52, "N1": -0.86, "N2": -0.8, "N3": 0.35}, "mean_basin_volumes_Å3": {"C": 10.2, "H": 6.0, "O": 16.7, "N": 12.0}}, "structure": {"cell": {"a": 7.01, "b": 7.857, "c": 14.589, "alpha": 80.85, "beta": 85.69, "gamma": 62.08}, "sites": [["C", "2i", 0.1545, 0.0743, 0.2331], ["C", "2i", 0.1647, 0.9347, 0.1802], ["C", "2i", 0.1746, 0.0312, 0.3275], ["C", "2i", 0.1992, 0.7487, 0.2232], ["C", "2i", 0.2025, 0.8488, 0.3748], ["C", "2i", 0.2119, 0.7058, 0.3229], ["C", "2i", 0.2189, 0.8087, 0.4724], ["C", "2i", 0.2263, 0.6055, 0.1674], ["C", "2i", 0.2306, 0.5293, 0.3726], ["C", "2i", 0.2357, 0.6357, 0.5186], ["C", "2i", 0.2475, 0.5282, 0.9444], ["C", "2i", 0.2402, 0.4958, 0.4682], ["C", "2i", 0.2669, 0.4305, 0.7905], ["C", "2i", 0.2742, 0.3833, 0.8876], ["C", "2i", 0.2878, 0.2962, 0.7346], ["C", "2i", 0.3054, 0.1975, 0.9276], ["C", "2i", 0.3189, 0.1135, 0.7765], ["C", "2i", 0.3289, 0.0617, 0.8725], ["H", "2i", 0.1334, 0.2131, 0.196], ["H", "2i", 0.1628, 0.8665, 0.0613], ["H", "2i", 0.1683, 0.1372, 0.3688], ["H", "2i", 0.2187, 0.9162, 0.5106], ["H", "2i", 0.2242, 0.6704, 0.9096], ["H", "2i", 0.2391, 0.4166, 0.3359], ["H", "2i", 0.2608, 0.4591, 0.199], ["H", "2i", 0.2509, 0.6072, 0.5935], ["H", "2i", 0.248, 0.5725, 0.7596], ["H", "2i", 0.2548, 0.3582, 0.5041], ["H", "2i", 0.2833, 0.3282, 0.6598], ["H", "2i", 0.3077, 0.1623, 1.0023], ["H", "2i", 0.3557, 0.917, 0.9024], ["O", "2i", 0.1414, 0.986, 0.0887], ["O", "2i", 0.3396, 0.0185, 0.6329], ["O", "2i", 0.3745, 0.8092, 0.7551], ["N", "2i", 0.2178, 0.6439, 0.077], ["N", "2i", 0.2493, 0.4907, 0.0338], ["N", "2i", 0.3452, 0.9715, 0.7174]], "relaxed_in": "r²SCAN+rVV10", "starting_structure": "a measured one from the Crystallography Open Database"}, "ground_state": {"method": "r²SCAN+rVV10", "program": "our DFT code", "energy_above_hull_meV_per_atom": 329, "magnetic_order": "none"}, "notes_on_the_results": {"notes": ["The remaining notes are on the crystal's structure and ground state.", "Its volume ends 8% smaller than in the measured structure from which it began. The calculation leaves out thermal and zero-point expansion.", "In our tests on crystals of molecules, so narrow a gap in r²SCAN+rVV10 was typically 25 to 40% narrower than HSE06's, which may itself be too narrow."]}, "run_times": {"this_property": ["Our DFT code, r²SCAN+rVV10 single point with Bader charges (74 atoms, 72 k-points): 56 s on 16 vCPUs (Intel Xeon)."]}}